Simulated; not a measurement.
{"formula": "WFe4Ir", "space_group": "F-43m", "property": "Bader charges", "method": {"name": "r²SCAN, with Bader's analysis of the density", "program": "our DFT code", "known_error": "In our tests on over 100 crystals, our DFT code's and VASP's mean charges of an element differed by 0.01 e in the median, and by about 0.3 e at most, in perchlorates, where our DFT code's match a calculation with all the electrons."}, "notes": ["A Bader charge is not an oxidation state: in a salt it's usually smaller, and in an alloy it also counts how the atoms share the space.", "Our own script averages the atoms' charges, and gives any maximum of the density on a bond between two like atoms of a non-metal or metalloid to those atoms.", "Electrons between the atoms, as in an electride, count as an atom's unless the density has a maximum there.", "The values leave out spin–orbit coupling.", "The remaining notes are on the crystal's structure and ground state.", "r²SCAN puts the magnetic metals Cr, Fe and Co too low in energy beside many of their compounds, so one that has been made can seem unstable, most of all where that element is among its competing phases.", "The magnetic orders were compared without spin–orbit coupling, which is strong on W, and can change which is lowest.", "r²SCAN can give a metal moments that are too large, or that the real one lacks, and can choose the wrong order."], "values": {"mean_charges_e": {"W": 0.68, "Fe": 0.08, "Ir": -1.01}, "mean_basin_volumes_Å3": {"W": 15.0, "Fe": 10.3, "Ir": 18.4}}, "structure": {"cell": {"a": 6.686}, "sites": [["W", "4a", 0, 0, 0], ["Fe", "16e", 0.6256, 0.6256, 0.6256], ["Ir", "4c", 0.25, 0.25, 0.25]], "relaxed_in": "r²SCAN", "starting_structure": "a calculated one from the Alexandria database"}, "ground_state": {"method": "r²SCAN", "program": "our DFT code", "energy_above_hull_meV_per_atom": 149, "magnetic_order": "ferrimagnetic"}, "run_times": {"this_property": ["Our DFT code, r²SCAN single point with Bader charges (6 atoms, 11×11×11 k-mesh, spin-polarised): 59 s on 4 vCPUs (AMD EPYC)."]}}